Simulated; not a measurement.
{"formula": "Sc3AgS", "space_group": "Pnma", "property": "orbital make-up of the electronic states", "method": {"name": "r²SCAN, with Löwdin's projections of the states", "program": "our DFT code", "known_error": "In our tests on 61 crystals, our DFT code and VASP agreed within 0.05 eV on a centre and 1 point on a share nine times in ten, but another choice of orbitals often changes a share by 10 to 60% of itself, and typically moves a centre by 0.1 eV, or by 0.3 for an early metal's d and 0.7 for a metal's p."}, "notes": ["Our DFT code projects the states on free atoms' orbitals, made orthogonal by Löwdin's method, and our own script averages over energy, so counts and shares are approximate.", "A shell's centre is the mean energy of the middle 80% of its filled states, over all its element's atoms, and its marks are the means around their 10% and 90% points. Its count includes its share of the bonds, so a formally empty shell has one too.", "Energies are from the Fermi level, and states are counted down to −12 eV, or −17 for Sc 3d and S 3p. A shell may have gaps between its marks, so its centre is a mean and needn't be a level. Weight in a distant band can pull a mark far out, and the centre too.", "Densities of states are of both spins, and are converged to about 5%, except beside narrow peaks and in dips. Those at the Fermi level are averaged over about 0.1 eV, so beside a steep edge they take in its tail.", "The rest of the states lies in shells that aren't named, such as most elements' outer s, or in no orbital, as between the atoms. Most metals' empty p shells aren't projected on, so their neighbours' counts and shares take in part of that weight.", "The d shell of Sc is wide enough to take in part of the neighbours' states, so its weight in the filled states and at the Fermi level can be too high."], "structure": {"cell": {"a": 8.381, "b": 3.574, "c": 13.711}, "sites": [["Sc", "4c", 0.0221, 0.25, 0.1093], ["Sc", "4c", 0.1623, 0.25, 0.5346], ["Sc", "4c", 0.3069, 0.25, 0.784], ["Ag", "4c", 0.4199, 0.25, 0.1841], ["S", "4c", 0.1723, 0.25, 0.9486]], "relaxed_in": "r²SCAN", "starting_structure": "a calculated one from the Alexandria database"}, "values": {"filled_shells": {"Sc 3d": {"electrons_per_atom": 1.9, "centre_eV": -1.81, "lower_mark_eV": -6.0, "upper_mark_eV": -0.3}, "Ag 4d": {"electrons_per_atom": 9.7, "centre_eV": -5.31, "lower_mark_eV": -5.6, "upper_mark_eV": -5.0}, "S 3p": {"electrons_per_atom": 4.7, "centre_eV": -5.41, "lower_mark_eV": -6.4, "upper_mark_eV": -4.1}}, "states_at_the_fermi_level_per_eV_per_atom": 0.58, "mean_states_per_eV_per_atom_in_ranges_from_the_fermi_level": {"−1.5 to 0 eV": 0.72, "−0.3 to 0 eV": 0.49, "0 to 0.3 eV": 0.79, "0 to 1.5 eV": 0.89}, "shares_at_the_fermi_level_percent": {"Sc 3d": 82, "Ag 4d": 2, "S 3p": 1, "the rest": 15}, "states_at_the_fermi_level_per_eV_per_atom_of_its_element": {"Sc 3d": 0.8, "Ag 4d": 0.047, "S 3p": 0.035}}, "ground_state": {"method": "r²SCAN", "program": "our DFT code", "energy_above_hull_meV_per_atom": 27, "magnetic_order": "none"}, "notes_on_the_results": {"notes": ["Within 1.5 eV of the Fermi level the density of states, per eV and atom and averaged over about 0.1 eV, is highest (1.15) at +0.85 eV. Within 1.5 eV of the Fermi level it is lowest (0.32) at the lower end of that range."]}, "run_times": {"this_property": ["Our DFT code, r²SCAN single point with density of states (20 atoms, 150 k-points, 720-point k-mesh for the density of states): 55 s on 16 vCPUs (AMD EPYC)."]}}